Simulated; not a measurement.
{"material": "AlN with Li on 12.5% of the cation sites and P on 12.5% of the cation sites, stress-free", "series": ["AlN with 6 Li on cation sites and 6 X on cation sites, in a cell of 48 formula units, stress-free: the element X changes", "AlN with n Li on cation sites and n P on cation sites, in a cell of 48 formula units, stress-free: the number n changes"], "method": "Plane-wave PAW DFT in our DFT code, with static nuclei, in a neutral periodic cell of 48 formula units, Al36Li6P6N48. Structures were searched with the learned potential PET-MAD, which also proposed the steps, and relaxed on r²SCAN+rVV10's forces at the k-point (¼, ¼, ¼). Values in r²SCAN, PBEsol and LDA are each relaxed again in that functional, on its own lattice, and HSE06's are single points on the r²SCAN+rVV10 structures. Energies, gaps and charges are taken on four k-points that include Γ, after a search for lower electronic states, which also tries spin in the main method, and in the others if the gap is narrow. A gap is between the last filled and the first empty level there, a defect's included. The smooth cutoff is centred at 570 eV, or 510 eV in HSE06. The cell's size and c/a are free, and it keeps its hexagonal or cubic shape. The cations are in one fixed quasi-random arrangement. Coordinations are Hoppe's effective ones, with their weighted bond lengths. The layered structure is the wurtzite's own cell, relaxed with each column's mean buckling held at zero, so it needn't be a minimum. Rock salt and zinc blende have a quasi-random arrangement of their own. Two cells' levels are lined up by the mean electrostatic potential at their N atoms. There is no vibrational, surface or interface energy.", "known_errors": ["The checks against measurements give mean differences, for r²SCAN+rVV10 unless another method is named. Our marks were set beforehand. A value's is in brackets, and changes between compositions or stresses have to be within 50% of their size, with 80% going the right way.", "The lattice constant a, against AlScN and GaScN films: 0.8% off on 13 values (mark 1%); the changes are 31% off; 9 of 9 go the right way. This met our marks.", "The ratio c/a, against AlScN, AlBN, GaScN and ZnMgO films: 0.9% off on 20 values (mark 1.5%); the changes are 33% off; 12 of 12 go the right way. This met our marks.", "The HSE06 gap, against AlScN, AlBN, AlYN and ZnMgO films: 12% off on 13 values (mark 10%); the changes are 39% off; 7 of 8 go the right way. This missed our marks.", "The dopant's share past which rock salt is lower than wurtzite, against where it first appears in films: 33% off on 4 values (mark 25%). This missed our marks. It's 49% against 35 to 40% in AlScN, 37% against 58% in ZnMgO, and 19% against 30% in AlCrN.", "Other dopants weren't checked, nor the effects of vacancies or strain.", "VASP's r²SCAN+rVV10 differs by 1% on 7 energies (of 339 meV per formula unit on average).", "In undoped crystals, on 33 energies (of 350 meV per formula unit on average), the differences from the RPA are 3% for r²SCAN+rVV10, 5% for r²SCAN, 9% for PBEsol, 6% for LDA and 4% for HSE06.", "A doped cell's stress-free phases are searched twice, the second time harder. So a lower form may remain.", "Another quasi-random arrangement of the dopants changed 36 energies between phases by 5% on average, and 27 meV per formula unit at most."], "energy_over_the_wurtzite_phase_meV_per_formula_unit": {"layered hexagonal (held flat)": {"r²SCAN+rVV10": 166.3, "r²SCAN": 176.0, "PBEsol": 128.5, "LDA": 121.8, "HSE06": 163.1, "methods_agree_on_the_sign": "yes"}, "rock salt": {"r²SCAN+rVV10": 206.4, "r²SCAN": 245.2, "PBEsol": 112.5, "LDA": 91.9, "HSE06": 203.6, "methods_agree_on_the_sign": "yes"}, "zinc blende": {"r²SCAN+rVV10": -92.2, "r²SCAN": -91.5, "PBEsol": -86.3, "LDA": -88.1, "HSE06": -87.3, "methods_agree_on_the_sign": "yes"}}, "lowest_of_these": {"r²SCAN+rVV10": "zinc blende", "r²SCAN": "zinc blende", "PBEsol": "zinc blende", "LDA": "zinc blende", "HSE06": "zinc blende"}, "changes": {"from": "AlN, stress-free", "the layered hexagonal (held flat) phase's energy over the wurtzite phase's, in meV per formula unit": {"r²SCAN+rVV10": -51.1, "r²SCAN": -51.4, "PBEsol": -56.2, "LDA": -59.4, "HSE06": -52.8, "methods_agree_on_the_sign": "yes"}, "the rock salt phase's energy over the wurtzite phase's, in meV per formula unit": {"r²SCAN+rVV10": -94.5, "r²SCAN": -97.0, "PBEsol": -96.2, "LDA": -102.1, "HSE06": -86.8, "methods_agree_on_the_sign": "yes"}, "the zinc blende phase's energy over the wurtzite phase's, in meV per formula unit": {"r²SCAN+rVV10": -140.1, "r²SCAN": -139.8, "PBEsol": -130.8, "LDA": -133.2, "HSE06": -139.6, "methods_agree_on_the_sign": "yes"}, "the wurtzite phase's gap, in eV": {"r²SCAN+rVV10": -3.87, "r²SCAN": -3.89, "PBEsol": -3.48, "LDA": -3.7, "HSE06": -3.8, "methods_agree_on_the_sign": "yes"}, "the wurtzite phase's last filled and first empty levels, in eV": {"HSE06": [2.48, -1.32]}}, "phases": {"wurtzite": {"search": "PET-MAD relaxed 59 starts, of which 59 kept this phase, and r²SCAN+rVV10 refined 3.", "r²SCAN+rVV10": {"a_A": 3.093, "c_A": 4.943, "c_over_a": 1.598, "mean_u": 0.3874, "least_and_most_buckling_of_a_column_A": [-0.09, 0.73], "volume_per_cation_site_A3": 20.48, "by_element": {"Al": {"coordination": 3.7, "bond_A": 1.87, "bader_charge_e": 2.5}, "P": {"coordination": 3.8, "bond_A": 1.671, "bader_charge_e": 3.47}, "Li": {"coordination": 3.6, "bond_A": 1.981, "bader_charge_e": 0.87}, "N": {"coordination": 3.4, "bond_A": 1.828, "bader_charge_e": -2.42}}}, "r²SCAN": {"a_A": 3.098, "c_A": 4.954}, "PBEsol": {"a_A": 3.102, "c_A": 4.949}, "LDA": {"a_A": 3.077, "c_A": 4.904}, "gap_eV": {"r²SCAN+rVV10": 1.02, "r²SCAN": 1.01, "PBEsol": 0.63, "LDA": 0.72, "HSE06": 1.83}}, "layered hexagonal (held flat)": {"r²SCAN+rVV10": {"a_A": 3.285, "c_A": 4.105, "c_over_a": 1.25, "mean_u": 0.5, "least_and_most_buckling_of_a_column_A": [0.0, 0.0], "volume_per_cation_site_A3": 19.19, "by_element": {"Al": {"coordination": 4.3, "bond_A": 1.921, "bader_charge_e": 2.52}, "P": {"coordination": 4.2, "bond_A": 1.725, "bader_charge_e": 3.38}, "Li": {"coordination": 4.6, "bond_A": 2.047, "bader_charge_e": 0.87}, "N": {"coordination": 4.0, "bond_A": 1.883, "bader_charge_e": -2.42}}}, "r²SCAN": {"a_A": 3.29, "c_A": 4.11}, "PBEsol": {"a_A": 3.301, "c_A": 4.1}, "LDA": {"a_A": 3.274, "c_A": 4.064}, "gap_eV": {"r²SCAN+rVV10": 0.81, "r²SCAN": 0.86, "PBEsol": 0.4, "LDA": 0.38, "HSE06": 1.62}, "last_filled_and_first_empty_levels'_shifts_from_the_wurtzite_phase_eV": {"HSE06": [0.28, 0.06]}}, "rock salt": {"search": "PET-MAD relaxed 59 starts, of which 59 kept this phase, and r²SCAN+rVV10 refined 4.", "r²SCAN+rVV10": {"a_A": 4.032, "volume_per_cation_site_A3": 16.38, "by_element": {"Al": {"coordination": 5.7, "bond_A": 2.005, "bader_charge_e": 2.54}, "P": {"coordination": 4.7, "bond_A": 1.779, "bader_charge_e": 3.19}, "Li": {"coordination": 5.6, "bond_A": 2.092, "bader_charge_e": 0.87}, "N": {"coordination": 5.2, "bond_A": 1.97, "bader_charge_e": -2.41}}}, "r²SCAN": {"a_A": 4.041}, "PBEsol": {"a_A": 4.03}, "LDA": {"a_A": 3.995}, "gap_eV": {"r²SCAN+rVV10": 2.26, "r²SCAN": 2.3, "PBEsol": 1.79, "LDA": 1.87, "HSE06": 3.13}, "last_filled_and_first_empty_levels'_shifts_from_the_wurtzite_phase_eV": {"HSE06": [-0.93, 0.37]}}, "zinc blende": {"search": "PET-MAD relaxed 51 starts, of which 51 kept this phase, and r²SCAN+rVV10 refined 2.", "r²SCAN+rVV10": {"a_A": 4.339, "volume_per_cation_site_A3": 20.42, "by_element": {"Al": {"coordination": 3.8, "bond_A": 1.874, "bader_charge_e": 2.49}, "P": {"coordination": 3.6, "bond_A": 1.665, "bader_charge_e": 3.44}, "Li": {"coordination": 3.7, "bond_A": 1.997, "bader_charge_e": 0.87}, "N": {"coordination": 3.5, "bond_A": 1.833, "bader_charge_e": -2.41}}}, "r²SCAN": {"a_A": 4.345}, "PBEsol": {"a_A": 4.349}, "LDA": {"a_A": 4.313}, "gap_eV": {"r²SCAN+rVV10": 1.62, "r²SCAN": 1.65, "PBEsol": 1.14, "LDA": 1.16, "HSE06": 2.35}, "last_filled_and_first_empty_levels'_shifts_from_the_wurtzite_phase_eV": {"HSE06": [-0.42, 0.1]}}}, "r²SCAN+rVV10_structure_of_the_wurtzite_phase": {"cell_A": [[9.28, 0.0, 0.0], [0.0, 10.716, 0.0], [0.0, 0.0, 9.886]], "fractional_positions": {"Al": "0.0038 0.9898 0.0035; 0.1736 0.2491 0.9947; 0.0081 0.1616 0.2522; 0.1648 0.4101 0.2538; 0.0024 0.9973 0.5048; 0.1754 0.2371 0.5120; 0.0004 0.1667 0.7532; 0.1701 0.4131 0.7453; 0.0028 0.5003 0.9955; 0.0052 0.6682 0.2643; 0.1789 0.9152 0.2644; 0.0036 0.4994 0.5079; 0.1666 0.7514 0.5212; 0.9814 0.6607 0.7445; 0.1742 0.9343 0.7446; 0.3314 0.1628 0.2450; 0.4954 0.4170 0.2438; 0.4928 0.2418 0.5117; 0.3266 0.5042 0.9974; 0.4926 0.7503 0.9877; 0.5036 0.9359 0.2429; 0.5017 0.7595 0.5053; 0.4962 0.9194 0.7611; 0.8329 0.2519 0.9964; 0.6649 0.1687 0.2521; 0.6589 0.9999 0.5032; 0.8319 0.2400 0.5081; 0.6513 0.1718 0.7516; 0.8294 0.4134 0.7494; 0.6701 0.4973 0.9906; 0.8230 0.7562 0.9959; 0.8279 0.9254 0.2555; 0.6581 0.4963 0.5090; 0.8332 0.7568 0.5059; 0.6618 0.6688 0.7484; 0.8293 0.9229 0.7581", "P": "0.1684 0.7485 0.9041; 0.4981 0.2574 0.0031; 0.3314 0.6560 0.2604; 0.3318 0.4932 0.5035; 0.8388 0.4172 0.2581; 0.6683 0.6605 0.2601", "Li": "0.3449 0.0000 0.9920; 0.3386 0.0006 0.5023; 0.3432 0.1686 0.7514; 0.4992 0.4202 0.7460; 0.3488 0.6604 0.7393; 0.6643 0.0029 0.9986", "N": "0.0045 0.9924 0.1959; 0.1631 0.2534 0.1871; 0.0008 0.1677 0.4402; 0.1789 0.4275 0.4406; 0.9973 0.0026 0.6939; 0.1542 0.2542 0.6930; 0.0012 0.1630 0.9491; 0.1667 0.4197 0.9412; 0.9850 0.4956 0.2013; 0.1909 0.7334 0.2198; 0.9992 0.6643 0.4526; 0.1555 0.9034 0.4489; 0.9980 0.4966 0.6929; 0.1540 0.7480 0.7238; 0.0096 0.6685 0.9421; 0.1591 0.8928 0.9376; 0.3307 0.9991 0.1973; 0.5044 0.2558 0.1810; 0.3342 0.1847 0.4267; 0.4830 0.4309 0.4353; 0.3387 0.9961 0.6976; 0.5080 0.2599 0.6859; 0.3539 0.1925 0.9613; 0.4976 0.4161 0.9784; 0.3251 0.5112 0.1978; 0.5018 0.7093 0.2007; 0.3367 0.6483 0.4359; 0.5149 0.9059 0.4242; 0.3209 0.4990 0.6602; 0.5100 0.7529 0.6843; 0.3137 0.6686 0.9437; 0.5083 0.9050 0.9466; 0.6742 0.0104 0.1967; 0.8332 0.2747 0.1969; 0.6655 0.1725 0.4383; 0.8348 0.4167 0.4261; 0.6676 0.0050 0.6941; 0.8320 0.2488 0.6963; 0.6504 0.1979 0.9490; 0.8383 0.4198 0.9426; 0.6858 0.5036 0.2052; 0.8120 0.7378 0.1995; 0.6698 0.6601 0.4251; 0.8328 0.9179 0.4439; 0.6816 0.5085 0.6871; 0.8286 0.7540 0.6925; 0.6642 0.6601 0.9434; 0.8438 0.9129 0.9437"}}, "run_times": ["one phase's search with PET-MAD, and its r²SCAN+rVV10 relaxations in our DFT code, 6 runs (96 atoms): 100 to 594 s each on 8 vCPUs (AMD EPYC, AMD EPYC 9755, Intel Xeon).", "one route's r²SCAN+rVV10 relaxations and elastic bands in our DFT code, with starts and steps from PET-MAD (96 atoms): 1,255 s on 8 vCPUs (AMD EPYC 9755).", "r²SCAN+rVV10 single points in our DFT code, with a search for lower electronic states and Bader charges (96 atoms): 620 s on 8 vCPUs (AMD EPYC 9755).", "the phases, bands and saddle relaxed again in r²SCAN, in our DFT code, with steps from PET-MAD (96 atoms): 566 s on 8 vCPUs (AMD EPYC 9755).", "r²SCAN single points in our DFT code, with a search for lower electronic states (96 atoms): 159 s on 8 vCPUs (AMD EPYC 9755).", "the phases, bands and saddle relaxed again in PBEsol, in our DFT code, with steps from PET-MAD (96 atoms): 510 s on 8 vCPUs (AMD EPYC 9755).", "PBEsol single points in our DFT code, with a search for lower electronic states (96 atoms): 240 s on 8 vCPUs (AMD EPYC 9755).", "the phases, bands and saddle relaxed again in LDA, in our DFT code, with steps from PET-MAD (96 atoms): 325 s on 8 vCPUs (AMD EPYC 9755).", "LDA single points in our DFT code, with a search for lower electronic states (96 atoms): 291 s on 8 vCPUs (AMD EPYC 9755).", "HSE06 single points in our DFT code, with a search for lower electronic states (96 atoms): 72 s on one H100."]}